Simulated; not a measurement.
{"formula": "LaRu2GeN", "space_group": "Cmcm", "property": "Mössbauer parameters", "of": {"nucleus": "99Ru"}, "method": {"name": "r²SCAN", "program": "dft", "known_error": "In our tests its isomer shifts missed 11 measured ones by 0.06 mm/s on average, of a range of 1.9."}, "notes": ["The parameters are for atoms at rest. Velocities are for the γ ray of 89.4 keV. The coupling is eQVzz, for the excited level's tabulated quadrupole moment Q of +231 mb (Stone, IAEA, INDC(NDS)-0833, 2021).", "The isomer shift is against Ru metal, from the density at the nucleus by a straight line that is fitted to the measured shifts of 11 sites. Four of those are complex ions, which we calculated in salts of our own choice. We haven't compared this nucleus's calculated couplings with measured ones.", "Where the asymmetry is near 1, the signs and Vzz's axis say little."], "values": {"sites": {"Ru": {"isomer_shift_mm_per_s": -0.33, "quadrupole_coupling_mm_per_s": 0.46, "Vzz_1e21_V_per_m2": 5.95, "asymmetry": 0.9, "Vzz_axis": "towards a neighbouring N"}}}, "structure": {"cell": {"a": 3.956, "b": 11.319, "c": 7.273}, "sites": [["La", "4c", 0, 0.4503, 0.25], ["Ru", "8f", 0, 0.1617, 0.0551], ["Ge", "4c", 0, 0.7286, 0.25], ["N", "4a", 0, 0, 0]], "relaxed_in": "r²SCAN", "starting_structure": "a calculated one from the Alexandria database"}, "ground_state": {"method": "r²SCAN", "program": "dft", "energy_above_hull_meV_per_atom": 16, "magnetic_order": "none"}, "notes_on_the_results": {"notes": ["By Löwdin's projections, Ru's d orbitals hold 7.23 electrons, and dxy + dx²−y² − (dxz + dyz)/2 − dz² is +0.54, with z along the axis of Vzz. These counts move charge from anions to cations, so they compare only between sites with like neighbours, and to about 0.03 electron. A positive imbalance makes Vzz more positive, but uneven p orbitals, which aren't counted, often outweigh it."]}, "run_times": {"this_property": ["r²SCAN single point with electric field gradients, 2 runs (10 atoms): 15 s (1,152 k-points) and 25 s (2,400 k-points) on 16 vCPUs (AMD EPYC).", "r²SCAN single point (10 atoms, 540 k-points): 40 s on 4 vCPUs (AMD EPYC).", "Together these used 13 vCPU-minutes."]}}